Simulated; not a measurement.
{"formula": "C15H13KN2OS2", "space_group": "P-1", "property": "relaxed structure and formation energy", "method": {"name": "r²SCAN+rVV10", "program": "dft", "known_error": "On molecular and organic crystals with hydrogen in our tests, none with a Hubbard U, it put 14 formation energies 0.1 eV per atom below their measured enthalpies, and made volumes 5% too small, on average. Its competing phases and elements may have used one too. Put on one zero, their energies agreed within 0.13 meV per atom in nine of ten, but about one magnetic run in fifty ended in another state."}, "notes": ["The hull is built from a list of measured and predicted phases of these elements, in the same method. Most of those were relaxed by a learned potential and then loosely by DFT, which in a few left the potential's cell as it was.", "The formation energy leaves out zero-point energy, which matters with so much hydrogen.", "An organic compound can lie far above the hull and still keep, since its bonds change only over high barriers.", "The groups are judged by their atoms' distances, and leave out bonds to metals.", "A label such as C1 counts that element's sites, in the structure's order.", "The formation energy is relative to bcc K, graphite, O₂ molecules, N₂ molecules, H₂ molecules and orthorhombic S₈.", "Our list of phases has no other structure of this formula, so none was compared.", "The gap in r²SCAN+rVV10 is typically 20 to 30% too narrow, by our tests."], "structure": {"cell": {"a": 6.578, "b": 10.403, "c": 12.139, "alpha": 65, "beta": 91.43, "gamma": 79.62}, "sites": [["K", "2i", 0.1929, 0.4422, 0.1518], ["C", "2i", 0.241, 0.2652, 0.4923], ["C", "2i", 0.2482, 0.2439, 0.6159], ["C", "2i", 0.2585, 0.103, 0.7125], ["C", "2i", 0.2399, 0.1421, 0.466], ["C", "2i", 0.252, 0.3648, 0.6395], ["C", "2i", 0.2308, 0.0486, 0.326], ["C", "2i", 0.2568, 0.0032, 0.565], ["C", "2i", 0.2665, 0.9864, 0.688], ["C", "2i", 0.2491, 0.5057, 0.4253], ["C", "2i", 0.2542, 0.4964, 0.5439], ["C", "2i", 0.2497, 0.9069, 0.4174], ["C", "2i", 0.263, 0.8842, 0.5376], ["C", "2i", 0.2328, 0.862, 0.1224], ["C", "2i", 0.3221, 0.8151, 0.0288], ["C", "2i", 0.3751, 0.3857, 0.9147], ["O", "2i", 0.4217, 0.6628, 0.0895], ["N", "2i", 0.2267, 0.1629, 0.3483], ["N", "2i", 0.2409, 0.3956, 0.399], ["H", "2i", 0.1171, 0.8001, 0.1677], ["H", "2i", 0.1577, 0.9768, 0.077], ["H", "2i", 0.2645, 0.0918, 0.8057], ["H", "2i", 0.2203, 0.0697, 0.2301], ["H", "2i", 0.253, 0.3524, 0.7328], ["H", "2i", 0.1999, 0.8226, 0.9622], ["H", "2i", 0.2528, 0.6081, 0.348], ["H", "2i", 0.2811, 0.878, 0.7609], ["H", "2i", 0.2597, 0.5905, 0.5601], ["H", "2i", 0.2524, 0.8185, 0.3921], ["H", "2i", 0.2792, 0.7767, 0.6124], ["H", "2i", 0.3562, 0.8485, 0.1908], ["H", "2i", 0.4365, 0.8766, 0.9816], ["S", "2i", 0.2139, 0.2705, 0.9782], ["S", "2i", 0.3009, 0.5686, 0.8485]], "relaxed_in": "r²SCAN+rVV10", "before_relaxation": {"source": "a measured one from the Crystallography Open Database", "space_group": "P-1", "cell": {"a": 6.715, "b": 10.531, "c": 12.261, "alpha": 64.58, "beta": 89.41, "gamma": 80.34}, "sites": [["K", "2i", 0.1952, 0.4422, 0.1523], ["C", "2i", 0.2378, 0.2631, 0.4912], ["C", "2i", 0.239, 0.2425, 0.613], ["C", "2i", 0.2396, 0.102, 0.7086], ["C", "2i", 0.2411, 0.1404, 0.465], ["C", "2i", 0.2433, 0.3612, 0.6365], ["C", "2i", 0.2441, 0.049, 0.3249], ["C", "2i", 0.2492, 0.0041, 0.5616], ["C", "2i", 0.2494, 0.9877, 0.6841], ["C", "2i", 0.25, 0.5017, 0.4248], ["C", "2i", 0.2524, 0.4902, 0.5427], ["C", "2i", 0.2589, 0.9094, 0.4152], ["C", "2i", 0.2611, 0.8867, 0.5342], ["C", "2i", 0.2628, 0.8624, 0.1119], ["C", "2i", 0.3477, 0.8072, 0.0281], ["C", "2i", 0.3616, 0.3915, 0.9103], ["O", "2i", 0.4379, 0.6586, 0.0921], ["N", "2i", 0.2358, 0.1634, 0.3468], ["N", "2i", 0.2432, 0.3923, 0.3978], ["H", "2i", 0.1579, 0.8091, 0.1548], ["H", "2i", 0.2032, 0.9638, 0.0669], ["H", "2i", 0.2331, 0.0894, 0.79], ["H", "2i", 0.2397, 0.0633, 0.2429], ["H", "2i", 0.2399, 0.3517, 0.7171], ["H", "2i", 0.2396, 0.8186, 0.9687], ["H", "2i", 0.2533, 0.5927, 0.3601], ["H", "2i", 0.2565, 0.8952, 0.7488], ["H", "2i", 0.2603, 0.571, 0.5572], ["H", "2i", 0.2672, 0.8315, 0.3946], ["H", "2i", 0.2707, 0.7927, 0.5972], ["H", "2i", 0.3701, 0.8516, 0.1704], ["H", "2i", 0.4516, 0.8625, 0.9834], ["S", "2i", 0.1979, 0.2789, 0.9738], ["S", "2i", 0.3024, 0.5701, 0.8447]]}}, "values": {"formation_energy_eV_per_atom": -0.127, "energy_above_hull_meV_per_atom": 190, "cohesive_energy_eV_per_atom": 4.99, "band_gap_eV": 2.14, "gap_is_direct": false, "least_direct_gap_eV": 2.18, "density_g_per_cm3": 1.54, "volume_Å3_per_atom": 10.82, "magnetic_order": "none", "covalent_groups_of_non_metals_per_formula_unit": {"C12H8N2": 1, "C3H5OS2": 1}, "dimensions_of_bonding": 1, "is_polar": false, "nearest_neighbours_Å": {"C–H": 1.08, "C–N": 1.32, "C–O": 1.35, "C–C": 1.36, "C–S": 1.69, "K–O": 2.82}, "neighbours": {"K": "1 O at 2.82 Å, 2 N at 2.83 and 2.84 Å, 5 S at 3.27 to 3.49 Å and 1 C at 3.38 Å [1 more C at 3.56 Å]", "C1 and C4": "1 N at 1.35 Å and 2 C at 1.42 to 1.45 Å", "C2 and C7": "3 C at 1.41 to 1.43 Å", "C3, C5, C8, C10, C11 and C12": "1 H at 1.08 to 1.09 Å and 2 C at 1.36 to 1.43 Å (C–C–C 118 to 121°)", "C6 and C9": "1 H at 1.09 Å, 1 N at 1.32 Å and 1 C at 1.40 Å (N–C–C 124°)", "C13": "3 H at 1.09 Å and 1 C at 1.51 Å", "C14": "2 H at 1.09 Å (110° apart), 1 O at 1.45 Å and 1 C at 1.51 Å (O–C–C 109°)", "C15": "1 O at 1.35 Å, 2 S at 1.69 Å and 1 K at 3.38 Å", "O": "2 C at 1.35 and 1.45 Å (122° apart) and 1 K at 2.82 Å", "N1 and N2": "2 C at 1.32 to 1.35 Å (118° apart) and 1 K at 2.83 to 2.84 Å", "H1, H2, H3, H4, H5, H6, H7, H8, H9, H10, H11, H12 and H13": "1 C at 1.08 to 1.09 Å", "S1": "1 C at 1.69 Å and 2 K at 3.28 and 3.39 Å", "S2": "1 C at 1.69 Å and 3 K (1 at 3.27, 1 at 3.31 and 1 at 3.49 Å)"}, "lowest_mixture_of_other_formulas": [{"formula": "C", "share_of_atoms": 0.426}, {"formula": "(NH4)2S", "space_group": "Fm-3m", "share_of_atoms": 0.324, "formation_energy_eV_per_atom": -0.377, "structure_is_from": "OQMD"}, {"formula": "H2O", "space_group": "R-3", "share_of_atoms": 0.088, "formation_energy_eV_per_atom": -1.067, "structure_is_from": "the Materials Project"}, {"formula": "KSH", "space_group": "P2_1/m", "share_of_atoms": 0.088, "formation_energy_eV_per_atom": -0.92, "structure_is_from": "the Materials Project"}, {"formula": "CH4", "space_group": "I-43m", "share_of_atoms": 0.073, "formation_energy_eV_per_atom": -0.258, "structure_is_from": "the Materials Project"}], "energy_above_that_mixture_meV_per_atom": 190}, "measured": ["Measured at 150 K: a = 6.715 Å, b = 10.531 Å, c = 12.261 Å, α = 64.58°, β = 89.41° and γ = 80.34° (Nair et al., Acta Crystallographica E, 2006; COD 2209233). The relaxed volume is 4.5% smaller. In the measured cell, the relaxed fractional coordinates put every atom but H within 0.24 Å of its measured place, and every H within 0.36 Å. A measured place of H is often rough, above all where it was found with X-rays, which hardly see H and put it too near the atom that it is bonded to."], "notes_on_the_results": {"notes": ["DFT reaches this structure both by itself and after a learned potential has taken the relaxation's first steps. No distortion of lower symmetry was looked for, except any that an order of spins or orbitals brings, so the crystal may be unstable against one.", "The strongest bonds, judged by their lengths, form chains, and the shortest contact between those is H–H at 2.30 Å. Between atoms other than H it is C–C at 3.23 Å.", "No moments survive from a start with parallel spins.", "The band gap is indirect, from Γ to a point near k = (−0.29, 0.13, 0.49). The least direct gap lies at the zone-boundary point k = (0, 0.5, 0.5). Here k is in the reciprocal axes of the conventional cell."]}, "run_times": {"relaxation_and_ground_state": ["The learned potential PET-MAD, first guess at the structure, which DFT may not use (68 atoms): 89 s on 4 vCPUs (AMD EPYC).", "r²SCAN+rVV10 single point, 2 runs (68 atoms, 12 k-points, spin-polarised): 18 to 21 s each on 16 vCPUs (AMD EPYC).", "r²SCAN+rVV10 relaxation, 5 runs (68 atoms): from 15 s (18 k-points, 2 steps) to 54 s (12 k-points, 18 steps) on 16 vCPUs (AMD EPYC), summing to 2.7 min.", "r²SCAN+rVV10 single point with band energies, 3 runs (68 atoms, 18 k-points): from 17 s (bands at 15 k-points) to 37 s (bands at 67 k-points) on 16 vCPUs (AMD EPYC), summing to 89 s.", "Together these used 84 vCPU-minutes."]}}